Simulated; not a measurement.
{"series": "Capture at the levels of Nb_Hf–Sn_Hf in monoclinic HfO₂", "what_changes": "the charge", "about": "These values are gathered from the members' own records, and the series may have further members that aren't given here. A pair of members is compared in the methods that have both. The methods disagree on it if two put it in opposite orders, each by more than any stated margin, and it's otherwise too close to tell if one is within that margin. Signs are counted likewise. A percentage is null where the mean size is within the margin. Agreement between methods doesn't show that they're right.", "quantities": [{"quantity": "the level above the valence band, in eV", "methods_and_checks": ["DFT, in supercells of 120 to 224 sites, with the screened hybrid HSE06, r²SCAN with 1/ε∞ of exact exchange (DD-r²SCAN), the middle-range hybrid HISS and plain r²SCAN. Each has its own band edges and its own curves, along the line between the two charges' minima. A small v is a vacancy. HSE06's levels passed their lab check, missing 55 measured ones, mostly in Si, Ge and GaN, by 0.13 eV on average (10% of the gap), while HISS's and r²SCAN's failed it. HSE06's differences within a host missed by 0.14 eV, nearly their own mean size, its only three in oxides were about 0.4 eV too shallow, and no gate oxide or silicon nitride was checked."], "members": [{"member": "(+1/0)", "note": "Its own record has further notes.", "HSE06": 3.83, "DD-r²SCAN": 4.2, "HISS": 4.22, "r²SCAN": 3.19}, {"member": "(0/-1)", "note": "-1 is never the stable charge.", "HSE06": 4.57, "DD-r²SCAN": 4.91, "HISS": 5.08, "r²SCAN": 3.79}, {"member": "(-2/-3)", "note": "Its own record has further notes.", "HSE06": 4.98, "DD-r²SCAN": 5.32, "HISS": 5.5, "r²SCAN": 4.22}], "agreement": {"margin": 0.03, "all methods": {"on_each_member's_sign": {"agree": 3, "disagree": 0}, "on_each_pair's_order": {"agree": 3, "disagree": 0}}, "DD-r²SCAN against HSE06": {"on_each_member's_sign": {"agree": 3, "disagree": 0}, "on_each_pair's_order": {"agree": 3, "disagree": 0}, "mean_difference": 0.35, "mean_absolute_difference_as_percent_of_the_mean_size": 7.8, "mean_absolute_difference_in_changes_between_members_as_percent_of_their_mean_size": 2.6}, "HISS against HSE06": {"on_each_member's_sign": {"agree": 3, "disagree": 0}, "on_each_pair's_order": {"agree": 3, "disagree": 0}, "mean_difference": 0.473, "mean_absolute_difference_as_percent_of_the_mean_size": 10.6, "mean_absolute_difference_in_changes_between_members_as_percent_of_their_mean_size": 11.3}, "r²SCAN against HSE06": {"on_each_member's_sign": {"agree": 3, "disagree": 0}, "on_each_pair's_order": {"agree": 3, "disagree": 0}, "mean_difference": -0.727, "mean_absolute_difference_as_percent_of_the_mean_size": 16.3, "mean_absolute_difference_in_changes_between_members_as_percent_of_their_mean_size": 12.2}}}, {"quantity": "the mean of the two charges' relaxation energies, in eV", "methods_and_checks": ["DFT, in supercells of 120 to 224 sites, with the screened hybrid HSE06, r²SCAN with 1/ε∞ of exact exchange (DD-r²SCAN), the middle-range hybrid HISS and plain r²SCAN. Each has its own band edges and its own curves, along the line between the two charges' minima. A small v is a vacancy. These missed their lab check: 20 in HSE06, mostly in GaN, were too large by 0.17 eV on average (53% of their mean), as an offset and not a factor, though changes within a host were good to 28%."], "members": [{"member": "(+1/0)", "note": "Its own record has further notes.", "HSE06": 0.95, "HISS": 1.05, "r²SCAN": 0.84}, {"member": "(0/-1)", "note": "-1 is never the stable charge.", "HSE06": 0.9, "DD-r²SCAN": 0.96, "HISS": 1.02, "r²SCAN": 0.78}, {"member": "(-2/-3)", "note": "Its own record has further notes.", "HSE06": 0.88, "DD-r²SCAN": 0.94, "HISS": 0.99, "r²SCAN": 0.75}]}, {"quantity": "the classical barrier to capturing an electron, in eV, where the level is in the gap and the curves give one under 2.5", "methods_and_checks": ["DFT, in supercells of 120 to 224 sites, with the screened hybrid HSE06, r²SCAN with 1/ε∞ of exact exchange (DD-r²SCAN), the middle-range hybrid HISS and plain r²SCAN. Each has its own band edges and its own curves, along the line between the two charges' minima. A small v is a vacancy. These missed their lab check: half of 16 in HSE06 were 0.12 to 2.3 eV where the measured activation energy is under 0.09, so a high one doesn't show that the real capture is slow."], "members": [{"member": "(+1/0)", "note": "Its own record has further notes. DD-r²SCAN's and r²SCAN's rest on an extended curve."}, {"member": "(0/-1)", "note": "-1 is never the stable charge. r²SCAN's rests on an extended curve.", "HSE06": 0.02, "HISS": 0.06, "r²SCAN": 0.0}, {"member": "(-2/-3)", "note": "Its own record has further notes.", "HSE06": 0.01, "DD-r²SCAN": 0.03, "HISS": 0.0, "r²SCAN": 0.05}]}]}